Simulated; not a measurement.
{"formula": "HfCuSiAs", "space_group": "P4/nmm", "property": "optical response and colour of a metal", "method": {"name": "r²SCAN", "program": "dft", "known_error": "In our tests on 21 metals, its reflectance near 633 nm missed the measured one by 4 percentage points in the median, but by 19 to 28 in copper, TiN and AuAl₂, and in an earlier test by 38 in VN."}, "notes": ["The spectrum is that of independent particles, without local fields or spin–orbit coupling. The free electrons' damping isn't calculated, but taken as 0.1 eV. The transitions between bands are smeared by 0.1 eV, and their lifetimes, which would smooth peaks and dips, are left out.", "A reflectance is a flat surface's at normal incidence, and the colour is that of its mirror reflection in daylight. They and ε are means over polarisations. The film is free-standing and has that mean ε, and the sunlight is AM1.5G. The sphere is far smaller than the wavelength, and a value for a range is a mean over photon energy. The dip is the lowest clear local minimum from 390 to 750 nm, and its place is only rough.", "r²SCAN puts the filled d bands of Cu too high, so any transitions from them begin too low, in a true metal by some tenths of an eV.", "The lowest plasmon is taken as the first energy at which ε₁ rises through zero with an ε₂ under 2, or under 5 if that zero is sharp. The strongest peak of energy loss can lie far higher. Over 8 eV ε₁ often grazes zero, so the plasmon can be many eV wide, and another zero could have counted. Its energy hasn't been tested against measurement."], "structure": {"origin_choice": 2, "cell": {"a": 3.622, "c": 9.674}, "sites": [["Hf", "2c", 0.25, 0.25, 0.2813], ["Cu", "2a", 0.75, 0.25, 0], ["Si", "2b", 0.75, 0.25, 0.5], ["As", "2c", 0.25, 0.25, 0.821]], "relaxed_in": "r²SCAN", "starting_structure": "a calculated one from the Materials Project"}, "values": {"unscreened_plasma_energy_of_free_electrons_eV": 3.54, "least_unscreened_plasma_energy_over_polarisations_eV": 1.98, "polarisation_of_plasmon_and_onset": "across c", "lowest_plasmon_eV": 18.82, "interband_onset_eV": null, "reflectance_percent": {"450 nm": 44, "550 nm": 49, "633 nm": 44, "650 nm": 44}, "permittivity_at_633_nm": {"ε1": 9.8, "ε2": 16}, "dip_in_reflectance": {"wavelength_nm": 650, "reflectance_percent": 44}, "interband_ε2": {"0.5 eV": 29, "0.75 eV": 28, "1 eV": 23, "1.25 eV": 21, "1.5 eV": 19, "2 eV": 16, "3 eV": 15, "5 eV": 13}, "colour_CIELAB": {"L*": 74, "a*": -4, "b*": 3, "C*": 5}, "sunlight_absorbed_by_an_opaque_piece_percent": 50, "daylight_through_a_10_nm_film_percent": 24, "width_of_hyperbolic_range_eV": 0.0, "absorption_of_a_small_sphere_in_water_um2_per_um3": {"400 to 700 nm": 11, "700 to 1350 nm": 5.4}, "mean_interband_ε2_from_800_to_2500_nm": 24}, "ground_state": {"method": "r²SCAN", "program": "dft", "energy_above_hull_meV_per_atom": 12, "magnetic_order": "none"}, "notes_on_the_results": {"notes": ["The free electrons' plasma energy is 3.54 eV (4.1 across c and 2.0 along c). The plasmon is given for light polarised across c, where the crystal conducts best. That polarisation's ε₁ first rises through zero at 1.09 eV, but with an ε₂ of 25 that is too damped to count as a plasmon. The lowest zero that is sharp, or has little loss, is the plasmon at 18.82 eV.", "Up to 8 eV, the mean ε₂ of the transitions between bands has local peaks of 31 at 0.6 eV, 19 at 2.2 eV and 17 at 4.1 eV. For light polarised across c, the ε₂ of the transitions between bands is already over 1 at 0.3 eV, the lowest energy that is looked at, so no onset is given. A clear window, in which it stays under 1 just above the plasmon, is looked for only where the plasmon lies under 5 eV.", "At 633 nm, depending on the polarisation, it reflects 43% across c and 47% along c, a contrast of 4 points.", "The absorption of a small sphere of it in water has no strong, clear peak between 0.5 and 5 eV, but rises to 40 μm² per μm³ by 5 eV. The sphere's plasmon needs ε₁ near −3.5 and a small ε₂.", "From 0.32 eV to 1.08 eV, ε₁ is negative for one polarisation and positive for another. But to count as hyperbolic it has to be larger in size than ε₂ in both, and no such range is 0.05 eV wide. Within that stretch it comes nearest at 0.41 eV, where ε is −43 + 52i across c and 13 + 17i along c."]}, "run_times": {"this_property": ["r²SCAN single point with independent-particle optics (8 atoms, 432 k-points, 49 empty bands): 9.3 min on 4 vCPUs (AMD EPYC)."]}}